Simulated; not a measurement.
{"formula": "MgPaF6", "space_group": "I4/m", "property": "effective masses", "method": {"name": "r²SCAN without spin–orbit coupling or phonons, as the bare bands' conductivity masses, averaged over each edge's carriers at 300 K", "program": "The DFT code and BoltzTraP2 26.3.1"}, "notes": ["A carrier's mass is the harmonic mean over directions.", "The distance to the next band is the least at one k-point, among the states within 0.1 eV of the edge.", "A density-of-states mass is that of one band with both spins which would hold as many carriers.", "The moments are held in their order, which a real crystal may have lost at 300 K. Another order, even of nearly the same energy, can halve or double a heavy mass.", "Values are capped at 50 mₑ. A heavier mass is only rough, and the interpolation's noise can make it far too light.", "In reality an actinide's 5f bands are much changed by spin–orbit coupling and by correlation, which are left out, so the figures for any edge that is made of them are only a rough guide.", "Coordinates of k are in the reciprocal axes of the conventional cell.", "The remaining notes are on the crystal's structure and ground state.", "Few compounds of Pa have been made, so a missing competing phase is likelier than usual.", "A partly filled 5f shell has several states in r²SCAN, and a calculation can end in one that is up to 0.1 eV per atom above the lowest, with another gap and another ranking of the magnetic orders.", "r²SCAN puts the filled 5f levels of protactinium too high and the empty ones too low, so the real gap may be much wider than r²SCAN's, as it was by 1.5 to 2 eV in our tests of three dioxides.", "With spin–orbit coupling a gap in r²SCAN is usually too narrow, so it needn't be nearer the real one than the gap without.", "r²SCAN can choose the wrong magnetic order, or give one to a crystal that really has none."], "caution": "Some of these results are doubtful; see the notes after them.", "structure": {"cell": {"a": 5.844, "c": 8.366}, "sites": [["Mg", "2a", 0, 0, 0], ["Pa", "2b", 0, 0, 0.5], ["F", "4e", 0, 0, 0.2369], ["F", "8h", 0.1974, 0.2757, 0]], "relaxed_in": "r²SCAN", "starting_structure": "a calculated one, made by putting other elements into a structure from the Materials Project or the Crystallography Open Database and relaxing it with the learned potential PET-OMat"}, "values": {"electron_mass_mₑ": 26, "electron_masses_by_direction_mₑ": {"in the ab plane": 27, "along c": 23}, "electron_density_of_states_mass_mₑ": 18, "effective_density_of_conduction_states_at_300_K_per_cm3": 1.9e+21, "conduction_bottom_at": "zone-boundary point k = (0.5, 0, 0.5)", "distance_to_the_next_conduction_band_of_its_spin_eV": 0.0, "distance_to_the_conduction_bottom_of_the_other_spin_eV": 0.1, "hole_mass_mₑ": "over 50", "hole_masses_by_direction_mₑ": {"in the ab plane": "over 50", "along c": "over 50"}, "hole_density_of_states_mass_mₑ": 34, "effective_density_of_valence_states_at_300_K_per_cm3": 5e+21, "valence_top_at": "zone-boundary point k = (0.5, 0.5, 0)", "distance_to_the_next_valence_band_of_its_spin_eV": "over 3", "distance_to_the_valence_top_of_the_other_spin_eV": "over 3"}, "ground_state": {"method": "r²SCAN", "program": "dft", "energy_above_hull_meV_per_atom": 32, "magnetic_order": "ferromagnetic", "kind_of_order_is_decided_in_this_method": false}, "notes_on_the_results": {"notes": ["The valence band comes within 0.02 eV of its top at the zone-boundary point k = (0.5, 0, 0.5) too.", "Holes, whose edge lies at the zone-boundary point k = (0.5, 0.5, 0): 320 mₑ in the ab plane and 370 along c, with a harmonic mean of 340. Their band comes within 0.02 eV of that edge at the zone-boundary point k = (0.5, 0, 0.5), where the gap counts as direct. Their density-of-states mass, that of one band with both spins which would hold as many carriers as all their valleys do, is 34.1 mₑ. At the edge's own wavevector, the next band of its spin lies 5.58 eV lower. Among the states within 0.1 eV of the edge, that vertical distance falls to about 5.54 eV. The other spin's edge lies about 5.55 eV lower.", "The gap of these bands, 1.82 eV, is well under HSE06's, 3.90, so their edges may be other states than the real ones, or have other shapes.", "The remaining notes are on the crystal's structure and ground state.", "The ground state's moments on protactinium are the spins alone, without the orbital moments that spin–orbit coupling brings. The real moments on protactinium, and their order, may be quite different, or they may vanish.", "The magnetic order is undecided, since the lowest states are too close to rank with confidence."], "on_the_method": {"known_error": "We have no test on magnets or on bands as narrow as its electrons' and holes', whose masses depend strongly on the functional, and whose real carriers often hop as small polarons."}}, "run_times": {"this_property": ["r²SCAN single point with band energies, 4 runs (8 atoms, 432 k-points, spin-polarised): from 11 s (bands at 52 k-points) to 27 s (bands at 320 k-points) on 16 vCPUs (Intel Xeon), summing to 81 s.", "r²SCAN single point with band energies (8 atoms, 432 k-points, bands at 1 k-point, spin-polarised): 29 s on 4 vCPUs (Intel Xeon).", "BoltzTraP2, band interpolation and Boltzmann transport (8 atoms, 10 bands, 196 irreducible k-points): 8 s on 4 vCPUs (AMD EPYC).", "Together these used 24 vCPU-minutes."]}}